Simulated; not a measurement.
{"formula": "GdCdGa", "space_group": "P-62m", "property": "Mössbauer parameters", "of": {"nucleus": "155Gd"}, "method": {"name": "r²SCAN", "program": "dft", "known_error": "In our tests its isomer shifts missed 17 measured ones by 0.02 mm/s on average, of a range of 0.7."}, "notes": ["The parameters are for atoms at rest. Velocities are for the γ ray of 86.5 keV. The coupling is eQVzz, for the ground level's tabulated quadrupole moment Q of +1270 mb (Stone, IAEA, INDC(NDS)-0833, 2021).", "The isomer shift is against a source in SmPd₃, from the density at the nucleus by a straight line that is fitted to the measured shifts of 17 sites. Thirteen of those sites are in closely related silicides, and none is in an oxide. In our tests on three metals, Vzz was 0.4 to 1.6 times the measured one.", "Spin–orbit coupling is left out, which can move the gradients at and beside Gd. In our tests it moved some heavy elements' by next to nothing, and Bi's in Bi₂Se₃ by over half.", "The gradients are those of the magnetic state, whose order, uneven filling of the orbitals or slight distortion can give a site a gradient or an asymmetry that the structure's symmetry forbids.", "A range runs over a site's atoms, which the magnetic state makes differ.", "The remaining notes are on the crystal's structure and ground state.", "r²SCAN can choose the wrong magnetic order in a metal."], "caution": "The crystal's structure or ground state is in some doubt; see the notes after the results.", "values": {"sites": {"Gd": {"isomer_shift_mm_per_s": 0.46, "quadrupole_coupling_mm_per_s": {"from": -5.06, "to": -4.87}, "Vzz_1e21_V_per_m2": {"from": -11.5, "to": -11.1}, "asymmetry": 0.78, "Vzz_axis": "at right angles to c"}}}, "structure": {"cell": {"a": 7.276, "c": 4.411}, "sites": [["Gd", "3f", 0.4223, 0, 0], ["Cd", "3g", 0.7519, 0, 0.5], ["Ga", "1a", 0, 0, 0], ["Ga", "2d", "1/3", "2/3", 0.5]], "relaxed_in": "r²SCAN", "starting_structure": "a calculated one from the Open Quantum Materials Database"}, "ground_state": {"method": "r²SCAN", "program": "dft", "energy_above_hull_meV_per_atom": 0, "magnetic_order": "antiferromagnetic", "kind_of_order_is_decided_in_this_method": false}, "notes_on_the_results": {"notes": ["No hyperfine field is given, since in our tests at Eu and Gd its contact part was 3 to 8 times the whole measured field.", "The remaining notes are on the crystal's structure and ground state.", "Learned potentials relaxed some other structures of this formula and put them higher, and DFT didn't calculate them, so one may still be lower.", "The magnetic order is undecided, since the lowest states are too close to rank with confidence."]}, "run_times": {"this_property": ["r²SCAN single point with electric field gradients, 2 runs (18 atoms, spin-polarised): 81 s (240 k-points) and 2.4 min (480 k-points) on 16 vCPUs (AMD EPYC)."]}}